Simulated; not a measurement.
{"formula": "TlSnAsF6", "space_group": "P3", "property": "spin–orbit splittings at the band edges", "method": {"name": "r²SCAN with spin–orbit coupling", "program": "dft", "known_error": "In our tests on 11 semiconductors with no atom heavier than tellurium, r²SCAN's split-off energies were typically 5% under the measured ones (in Carrier and Wei, arXiv:cond-mat/0403409), while its gaps are usually too narrow, and its spin splittings have had only one test against measurement (Sakano et al., arXiv:1205.3005)."}, "notes": ["The bands, and so the gap, were made self-consistent with spin–orbit coupling, with no atom moved.", "Coordinates of k are in the reciprocal axes of the conventional cell.", "The remaining notes are on the crystal's structure and ground state.", "Without spin–orbit coupling, the gap in r²SCAN+rVV10 of a halide of Tl or Pb is typically about 10% too narrow.", "With spin–orbit coupling a gap in r²SCAN+rVV10 is usually too narrow, so it needn't be nearer the real one than the gap without."], "values": {"r²SCAN_gap_without_the_coupling_eV": 3.59, "r²SCAN_gap_with_the_coupling_eV": 3.35, "valence_top_at": "A", "conduction_bottom_at": "near k = (0, 0.37, 0.49)", "valence_spin_splitting_meV": 0, "valence_spin_splitting_coefficient_α_eV_Å": "under 0.05", "conduction_spin_splitting_meV": 50, "conduction_spin_splitting_coefficient_α_eV_Å": 0.21}, "structure": {"cell": {"a": 6.512, "c": 4.267}, "sites": [["Tl", "1a", 0, 0, 0], ["Sn", "1b", "1/3", "2/3", 0.5202], ["As", "1c", "2/3", "1/3", 0.3695], ["F", "3d", 0.0764, 0.6612, 0.2206], ["F", "3d", 0.4222, 0.1409, 0.6106]], "relaxed_in": "r²SCAN+rVV10", "starting_structure": "a calculated one from the Alexandria database"}, "ground_state": {"method": "r²SCAN+rVV10", "program": "dft", "energy_above_hull_meV_per_atom": 92, "magnetic_order": "none"}, "notes_on_the_results": {"notes": ["Without the coupling, neither edge is a threefold level that lies clear of the other bands, so no split-off energy is given.", "Spins at the valence edge: the band's two branches lie within 1 meV of each other. Near A they have no splitting that is linear in k, or one with a coefficient under 0.05 eV Å. The fit gives about 0.008, which is too small to be resolved here.", "Spins at the conduction edge: the band's two branches lie 50 meV apart. The edge lies 0.142 Å⁻¹ from L, where time reversal makes them meet, and 17 meV lower than the band there. Near L they part by 2αk, with a linear coefficient α of 0.21 eV Å roughly along [3 1 1], 0.10 roughly along [1 3 −2], and next to nothing at right angles to both. The spins mix Rashba's pattern with Dresselhaus's. Their component along any one axis makes up at most 82% of their squared length, with each direction of k weighted by its splitting squared. The points that are equivalent to it, or nearly, have other axes, and over them all the share is 49%. Rashba's pattern makes up 18% of the spins' squared length, with the same weights."]}, "run_times": {"this_property": ["r²SCAN single point, 2 runs (9 atoms): 6 s (72 k-points) and 25 s (243 k-points) on 4 vCPUs (Intel Xeon).", "r²SCAN single point with band energies, 3 runs (9 atoms, 72 k-points): from 6 s (bands at 15 k-points) to 15 s (bands at 76 k-points) on 4 vCPUs (Intel Xeon), summing to 29 s.", "r²SCAN+SOC single point with band energies (9 atoms, 72 k-points, with a search for the band edges over many further k-points): 30 s on 16 vCPUs (Intel Xeon).", "Together these used 12 vCPU-minutes."]}}